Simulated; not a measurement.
{"formula": "RaAc2PdO5", "space_group": "P4/mbm", "property": "spin–orbit splittings at the band edges", "method": {"name": "r²SCAN with spin–orbit coupling", "program": "dft", "known_error": "In our tests on 11 semiconductors with no atom heavier than tellurium, r²SCAN's split-off energies were typically 5% under the measured ones (in Carrier and Wei, arXiv:cond-mat/0403409), while its gaps are usually too narrow, and its spin splittings have had only one test against measurement (Sakano et al., arXiv:1205.3005)."}, "notes": ["The bands, and so the gap, were made self-consistent with spin–orbit coupling, with no atom moved.", "The crystal has an inversion, which with time reversal keeps every level twofold, so no band's spins are split.", "Coordinates of k are in the reciprocal axes of the conventional cell.", "The remaining notes are on the crystal's structure and ground state.", "Nearly all the compounds of Ra from which the hull is built are copies of like elements' compounds, so a missing competing phase is likelier than usual.", "In our tests on compounds of Rh, Ir, Pd, Pt or Au with oxygen or a halogen, the gap in r²SCAN was typically 30 to 50% narrower than HSE06's, which may itself be too wide."], "values": {"r²SCAN_gap_without_the_coupling_eV": 2.74, "r²SCAN_gap_with_the_coupling_eV": 2.71, "valence_top_at": "Z", "conduction_bottom_at": "near k = (0.5, 0, 0.38)", "valence_spin_splitting_meV": 0, "valence_spin_splitting_coefficient_α_eV_Å": 0, "conduction_spin_splitting_meV": 0, "conduction_spin_splitting_coefficient_α_eV_Å": 0}, "structure": {"cell": {"a": 7.141, "c": 6.033}, "sites": [["Ra", "2a", 0, 0, 0], ["Pd", "2d", 0, 0.5, 0], ["Ac", "4h", 0.1748, 0.6748, 0.5], ["O", "2b", 0, 0, 0.5], ["O", "8k", 0.3614, 0.8614, 0.242]], "relaxed_in": "r²SCAN", "starting_structure": "a guess, made by putting other elements into another crystal's structure, with its cell estimated from like compounds, by learned potentials and a fit to DFT's volumes"}, "ground_state": {"method": "r²SCAN", "program": "dft", "energy_above_hull_meV_per_atom": 0, "magnetic_order": "none"}, "notes_on_the_results": {"notes": ["Without the coupling, neither edge is a threefold level that lies clear of the other bands, so no split-off energy is given."]}, "run_times": {"this_property": ["r²SCAN+SOC single point with band energies (18 atoms, 36 k-points, with a search for the band edges over many further k-points): 13 min on 16 vCPUs (Intel Xeon)."]}}